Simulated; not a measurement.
{"formula": "La2IrS5", "space_group": "Pbam", "property": "Bader charges", "method": {"name": "r²SCAN, with Bader's analysis of the density", "program": "our DFT code", "known_error": "In our tests on over 100 crystals, our DFT code's and VASP's mean charges of an element differed by 0.01 e in the median, and by about 0.3 e at most, in perchlorates, where our DFT code's match a calculation with all the electrons."}, "notes": ["Sites are numbered by element in the order of the structure's list, and are given only where an element's atoms differ by 0.05 e or more.", "A Bader charge is not an oxidation state: in a salt it's usually smaller, and in an alloy it also counts how the atoms share the space.", "Our own script averages the atoms' charges, and gives any maximum of the density on a bond between two like atoms of a non-metal or metalloid to those atoms.", "Electrons between the atoms, as in an electride, count as an atom's unless the density has a maximum there.", "The values leave out spin–orbit coupling."], "caution": "The crystal's structure or ground state is in some doubt; see the notes after the results.", "structure": {"cell": {"a": 7.984, "b": 11.037, "c": 3.886}, "sites": [["La", "4g", 0.1027, 0.3275, 0], ["Ir", "2b", 0, 0, 0.5], ["S", "2d", 0, 0.5, 0.5], ["S", "4g", 0.1685, 0.0523, 0], ["S", "4h", 0.1171, 0.7994, 0.5]], "relaxed_in": "r²SCAN", "starting_structure": "a calculated one from the Open Quantum Materials Database"}, "values": {"mean_charges_e": {"La": 1.9, "Ir": 0.65, "S": -0.89}, "charges_of_unlike_sites_e": {"S1": -1.1, "S2": -0.65, "S3": -1.03}, "mean_basin_volumes_Å3": {"La": 19.7, "Ir": 16.5, "S": 23.1}}, "ground_state": {"method": "r²SCAN", "program": "our DFT code", "energy_above_hull_meV_per_atom": 103, "magnetic_order": "ferromagnetic", "kind_of_order_is_decided_in_this_method": false}, "notes_on_the_results": {"notes": ["The remaining notes are on the crystal's structure and ground state.", "The magnetic order is undecided, since the lowest states are too close to rank with confidence. DFT often gives a metal weak moments that the real one lacks, so this one's may not be real.", "Spin–orbit coupling takes the ground state's density of states at the Fermi level from 0.41 to 0.60 per eV per atom. So large a change may come from a sharp peak, and is then unreliable.", "Spin–orbit coupling takes the ground state's largest spin moment from 0.29 to 0.12 μB."]}, "run_times": {"this_property": ["Our DFT code, r²SCAN single point with Bader charges (16 atoms, 324 k-points, spin-polarised): 60 s on 16 vCPUs (Intel Xeon)."]}}